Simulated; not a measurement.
{"formula": "MgRuF6", "space_group": "R-3", "property": "Bader charges", "method": {"name": "r²SCAN, with Bader's analysis of the density", "program": "our DFT code", "known_error": "In our tests on over 100 crystals, our DFT code's and VASP's mean charges of an element differed by 0.01 e in the median, and by about 0.3 e at most, in perchlorates, where our DFT code's match a calculation with all the electrons."}, "notes": ["A Bader charge is not an oxidation state: in a salt it's usually smaller, and in an alloy it also counts how the atoms share the space.", "Our own script averages the atoms' charges, and gives any maximum of the density on a bond between two like atoms of a non-metal or metalloid to those atoms.", "The remaining notes are on the crystal's structure and ground state.", "r²SCAN can choose the wrong magnetic order, or give one to a crystal that really has none."], "caution": "The crystal's structure or ground state is in some doubt; see the notes after the results.", "structure": {"cell": {"a": 5.036, "c": 13.68}, "sites": [["Mg", "3a", 0, 0, 0], ["Ru", "3b", 0, 0, 0.5], ["F", "18f", 0.0075, 0.378, 0.2493]], "relaxed_in": "r²SCAN", "starting_structure": "a calculated one, made by putting other elements into a structure from the Materials Project or the Crystallography Open Database and relaxing it with the learned potential PET-OMat"}, "values": {"mean_charges_e": {"Mg": 1.81, "Ru": 2.27, "F": -0.68}, "mean_basin_volumes_Å3": {"Mg": 4.5, "Ru": 10.4, "F": 14.2}}, "ground_state": {"method": "r²SCAN", "program": "our DFT code", "energy_above_hull_meV_per_atom": 0, "magnetic_order": "antiferromagnetic", "kind_of_order_is_decided_in_this_method": false}, "notes_on_the_results": {"notes": ["The remaining notes are on the crystal's structure and ground state.", "The magnetic order is undecided, since the lowest states are too close to rank with confidence.", "A distortion to a lower symmetry strains the crystal by up to 1.0% and shifts atoms by up to 0.03 Å, which is averaged out in the structure that is given.", "Without a U, the gap in r²SCAN of a compound with moments on an open d shell can be several times too narrow.", "The ground state leaves out spin–orbit coupling, which is strong on Ru, and can change or remove the moments, and with them the order and any gap."]}, "run_times": {"this_property": ["Our DFT code, r²SCAN single point with Bader charges (16 atoms, 210 k-points, spin-polarised): 30 s on 16 vCPUs (AMD EPYC)."]}}